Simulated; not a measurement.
{"material": "amorphous Y₀.₆Ti₀.₄O₁.₇ on monolayer MoS₂", "family": "amorphous insulators on monolayer channels", "design": {"channel": "MoS2", "host": "Y", "guest": "Ti", "share": 0.4, "nitrogen": 0}, "what": "one periodic stack of amorphous Y₀.₆Ti₀.₄O₁.₇ and monolayer MoS₂, with two interfaces", "formula": "Mo12Ti16Y24H8O72S24", "method": "A stack is periodic, with one perfect trigonal prismatic sheet of 12 formula units between the two faces of a film of the insulator. The film was melted and quenched alone by the learned potential PET-MAD, with every mass set to 25 u, and four hydrogens on each face, which extra anions balance (two H₂O in an oxide). Restraints kept it within 21 Å, the anions apart, and each hydrogen on an anion near its face. That potential, with D3's dispersion, laid the sheet on the film and set the stack's height. Then r²SCAN+rVV10 relaxed its atoms for up to about eight steps at Γ, and r²SCAN at one other k-point lined up the sheet and the film's middle by the potentials at their atoms. The insulator's edges are medians over 6 cells of the glass alone, which PET-MAD quenched and r²SCAN relaxed. They are from PBE0 with 1/ε∞ of exact exchange, in one snapshot of PET-MAD's zero-point and 300 K vibrations. The sheet is cut from the 2H crystal, as r²SCAN+rVV10 relaxes that. Its edges are the free sheet's in HSE06, each moved as spin–orbit coupling moves r²SCAN's. The code is our DFT code, but for the crystal, the spin–orbit shifts and the glass's ε∞, which are VASP's.", "check_against_measurements": {"summary": "This method failed its check, against 20 barriers for holes by photoemission on MoS₂ and WS₂ of one or more layers. A change of insulator was 1.31 eV off (root mean square), where 0.5 was allowed and predicting no change gives 1.28. The values were 1.0 eV off, and the worst, one each of TiO₂ and ZnO, 2.5 eV. Three changes of channel on silica were 0.95 eV off, against 0.57. Six conduction edges by internal photoemission were from 0.4 eV too low to 1.4 eV too high. These figures are from before hydrogen was tethered to the anions in the melt. The channel's gap, which the barrier for electrons subtracts, is unchecked, as are the density, the permittivity and the bonds.", "properties": {}}, "caveats": ["The barriers rest on the dipoles of the film's faces, which the potential and the assumed amount of hydrogen set, and the standard errors leave that out. The potential feels no long-range field, and nothing keeps a film unpolarised. So a stack's barriers are for the film's middle, between faces whose own can differ by 2 eV. An insulator that is grown on a sheet may meet it quite differently, and its screening of the sheet's gap isn't included.", "A stack has a gap if r²SCAN gives it over 0.3 eV at its one k-point. The others are averaged in, and the mean is unsound if they are the majority.", "By our own rule, a cell is partly crystallised if its cations' strongest Bragg peak is over half a perfect crystal's. Glassy ones have 0.15 to 0.4 of it, and some lie between.", "The hybrid's gaps of these glasses can miss those of real films by about 2 eV either way. Silica's is 9.9 eV against a measured 8.9 (Afanas'ev and Stesmans, 2000).", "The quick quench leaves defects in some films, such as molecules of water, or silicon with under four anions."], "this_stack": {"electron_barrier_ev": 2.809, "hole_barrier_ev": 0.574, "r2scan_gap_at_one_k_point_ev": 1.608}, "mean_of_all_stacks": {"electron_barrier_ev": 2.565, "hole_barrier_ev": 0.818, "percent_with_a_gap": 100.0}, "partly_crystallised": false, "strongest_bragg_peak_of_the_cations": 0.306, "closest_pair_across_without_hydrogen": {"atoms": "S–O", "angstrom": 3.1}, "hydrogens_on_no_anion": 0, "oxygens_with_two_or_more_hydrogens": 0, "quench_ps": 14.7, "structure_from_learned_potential": {"lattice_angstrom": [[11.0, 0.0, 0.0], [-5.5, 9.526, 0.0], [0.0, 0.0, 25.608]], "sites_fractional": [["Mo", 0.1764, 0.6663, 0.0616], ["S", 0.8432, 0.3348, 0.0011], ["S", 0.8439, 0.3348, 0.1226], ["Mo", 0.3428, 0.001, 0.0621], ["S", 0.0094, 0.6669, 0.0011], ["S", 0.0103, 0.6676, 0.1221], ["Mo", 0.1764, 0.1684, 0.0615], ["S", 0.843, 0.8337, 0.0005], ["S", 0.8425, 0.835, 0.122], ["Mo", 0.3431, 0.5004, 0.0615], ["S", 0.0108, 0.1685, 0.0006], ["S", 0.0094, 0.1677, 0.1221], ["Mo", 0.5102, 0.8334, 0.061], ["S", 0.1764, 0.5004, 0.0008], ["S", 0.1765, 0.5003, 0.1223], ["Mo", 0.5098, 0.3352, 0.0624], ["S", 0.1766, 0.0014, 0.0011], ["S", 0.1755, 0.002, 0.1223], ["Mo", 0.6765, 0.6675, 0.0615], ["S", 0.3438, 0.3342, 0.0011], ["S", 0.3422, 0.3348, 0.1226], ["Mo", 0.8445, 0.0013, 0.0608], ["S", 0.5099, 0.6666, 0.0005], ["S", 0.5098, 0.6674, 0.1222], ["Mo", 0.6778, 0.1691, 0.0619], ["S", 0.3425, 0.8337, 0.0012], ["S", 0.3442, 0.8333, 0.1218], ["Mo", 0.8425, 0.5003, 0.062], ["S", 0.5113, 0.1695, 0.0026], ["S", 0.51, 0.1678, 0.1229], ["Mo", 0.0094, 0.8345, 0.0616], ["S", 0.6763, 0.5005, 0.0014], ["S", 0.6769, 0.5023, 0.1227], ["Mo", 0.0095, 0.334, 0.0615], ["S", 0.6768, 0.0019, 0.0006], ["S", 0.6781, 0.0013, 0.1206], ["O", 0.0629, 0.7918, 0.3333], ["Ti", 0.5831, 0.6329, 0.7448], ["Y", 0.7117, 0.1011, 0.699], ["O", 0.2634, 0.6579, 0.5998], ["O", 0.2236, 0.4556, 0.3324], ["O", 0.995, 0.7817, 0.4751], ["O", 0.6996, 0.7251, 0.5316], ["O", 0.6103, 0.2868, 0.5517], ["O", 0.5786, 0.1677, 0.2772], ["O", 0.4283, 0.6803, 0.4967], ["O", 0.3426, 0.9572, 0.3248], ["Ti", 0.6081, 0.497, 0.399], ["O", 0.3398, 0.1981, 0.7528], ["Y", 0.2321, 0.9366, 0.5011], ["O", 0.8043, 0.2688, 0.4249], ["O", 0.1583, 0.2184, 0.6614], ["O", 0.4865, 0.95, 0.6796], ["Ti", 0.1279, 0.9401, 0.2826], ["Y", 0.4692, 0.366, 0.5306], ["O", 0.27, 0.9068, 0.4223], ["O", 0.6482, 0.4321, 0.4588], ["O", 0.7854, 0.7231, 0.7447], ["O", 0.9125, 0.4896, 0.3057], ["Ti", 0.2149, 0.135, 0.8035], ["O", 0.5926, 0.1771, 0.7495], ["Y", 0.0069, 0.8955, 0.4013], ["O", 0.5529, 0.6305, 0.4079], ["O", 0.7975, 0.7042, 0.6248], ["Y", 0.7583, 0.9338, 0.3091], ["O", 0.2016, 0.6997, 0.5103], ["O", 0.4115, 0.3486, 0.3914], ["O", 0.1092, 0.4424, 0.7897], ["Y", 0.0334, 0.4755, 0.7103], ["O", 0.3999, 0.8815, 0.8057], ["O", 0.5594, 0.4538, 0.7508], ["O", 0.0651, 0.1357, 0.7758], ["O", 0.14, 0.8901, 0.5834], ["O", 0.2067, 0.6931, 0.8663], ["O", 0.8195, 0.9802, 0.6969], ["Ti", 0.0115, 0.123, 0.7069], ["O", 0.3365, 0.7113, 0.3902], ["Y", 0.1299, 0.6123, 0.335], ["O", 0.616, 0.7289, 0.6765], ["O", 0.5406, 0.1428, 0.3859], ["Y", 0.6443, 0.8194, 0.4604], ["O", 0.8785, 0.1684, 0.3372], ["O", 0.8411, 0.0805, 0.4872], ["O", 0.6642, 0.7068, 0.3024], ["O", 0.5328, 0.6983, 0.7974], ["Ti", 0.6182, 0.6845, 0.5981], ["O", 0.2809, 0.3497, 0.4867], ["O", 0.3077, 0.0572, 0.6639], ["O", 0.638, 0.4209, 0.3366], ["Ti", 0.8769, 0.1443, 0.4193], ["Ti", 0.2903, 0.8891, 0.8526], ["O", 0.0786, 0.4149, 0.5245], ["O", 0.0266, 0.9492, 0.6833], ["O", 0.6144, 0.9447, 0.2406], ["Ti", 0.3825, 0.77, 0.5443], ["O", 0.5441, 0.8957, 0.3341], ["O", 0.2037, 0.9577, 0.8097], ["Ti", 0.4333, 0.9051, 0.2759], ["O", 0.0673, 0.2443, 0.4205], ["Y", 0.3781, 0.3502, 0.6785], ["Ti", 0.4193, 0.9151, 0.3918], ["O", 0.2637, 0.2384, 0.8633], ["Y", 0.8983, 0.5579, 0.4558], ["Y", 0.1134, 0.2246, 0.331], ["O", 0.3792, 0.0253, 0.8997], ["Y", 0.2285, 0.5313, 0.4514], ["O", 0.3915, 0.1725, 0.4753], ["O", 0.2339, 0.1361, 0.2781], ["O", 0.5665, 0.3269, 0.6617], ["O", 0.2769, 0.9238, 0.234], ["O", 0.8149, 0.6461, 0.3927], ["O", 0.9998, 0.0242, 0.5805], ["O", 0.8214, 0.4469, 0.709], ["Ti", 0.1615, 0.0457, 0.6198], ["O", 0.5339, 0.7937, 0.5911], ["Y", 0.4032, 0.7261, 0.6673], ["O", 0.1958, 0.1059, 0.3776], ["Y", 0.6004, 0.1724, 0.469], ["Y", 0.4449, 0.6443, 0.3319], ["Y", 0.7777, 0.4122, 0.6128], ["O", 0.4299, 0.9611, 0.5412], ["O", 0.9167, 0.5617, 0.5464], ["Ti", 0.269, 0.211, 0.4396], ["O", 0.3282, 0.7188, 0.2764], ["Y", 0.7563, 0.2862, 0.3381], ["O", 0.4878, 0.5013, 0.6013], ["Y", 0.4205, 0.1957, 0.3317], ["Ti", 0.0842, 0.5537, 0.563], ["O", 0.3126, 0.189, 0.581], ["Y", 0.925, 0.8006, 0.553], ["Y", 0.0524, 0.1892, 0.5223], ["O", 0.3818, 0.5382, 0.7164], ["O", 0.9782, 0.9677, 0.3087], ["O", 0.2309, 0.6867, 0.7245], ["O", 0.7092, 0.1948, 0.6295], ["Y", 0.3123, 0.6371, 0.7936], ["Y", 0.4843, 0.1065, 0.6093], ["O", 0.0006, 0.47, 0.626], ["O", 0.5529, 0.9544, 0.4455], ["O", 0.1149, 0.0564, 0.4756], ["Ti", 0.6394, 0.3528, 0.7275], ["O", 0.9809, 0.804, 0.2359], ["Y", 0.8294, 0.6393, 0.3061], ["O", 0.055, 0.5406, 0.4136], ["O", 0.9454, 0.2471, 0.7102], ["O", 0.819, 0.9445, 0.3994], ["Ti", 0.8345, 0.8192, 0.6864], ["Y", 0.3621, 0.9979, 0.7355], ["H", 0.0072, 0.7707, 0.2055], ["H", 0.5972, 0.1947, 0.2411], ["H", 0.6281, 0.95, 0.2033], ["H", 0.2564, 0.8939, 0.1982], ["H", 0.082, 0.3455, 0.7956], ["H", 0.3296, 0.245, 0.8894], ["H", 0.1354, 0.6326, 0.8906], ["H", 0.4535, 0.0708, 0.925]]}, "structure_after_r2scan": {"lattice_angstrom": [[11.0, 0.0, 0.0], [-5.5, 9.526, 0.0], [0.0, 0.0, 25.608]], "sites_fractional": [["Mo", 0.238, 0.7114, 0.0657], ["S", 0.904, 0.3788, 0.0044], ["S", 0.9037, 0.3782, 0.1265], ["Mo", 0.4031, 0.0446, 0.0656], ["S", 0.0709, 0.712, 0.0047], ["S", 0.0704, 0.7116, 0.1258], ["Mo", 0.2374, 0.212, 0.0654], ["S", 0.9041, 0.8786, 0.0043], ["S", 0.9043, 0.8803, 0.1264], ["Mo", 0.4044, 0.5455, 0.0657], ["S", 0.0715, 0.2126, 0.0042], ["S", 0.0708, 0.2119, 0.1264], ["Mo", 0.5708, 0.8781, 0.0656], ["S", 0.2379, 0.5453, 0.0046], ["S", 0.2374, 0.5448, 0.1268], ["Mo", 0.5705, 0.3787, 0.0658], ["S", 0.2373, 0.0454, 0.0044], ["S", 0.2372, 0.046, 0.1267], ["Mo", 0.7376, 0.7124, 0.0657], ["S", 0.4044, 0.379, 0.0047], ["S", 0.4037, 0.3784, 0.1267], ["Mo", 0.9048, 0.0458, 0.065], ["S", 0.5708, 0.7118, 0.0046], ["S", 0.5711, 0.7122, 0.127], ["Mo", 0.7373, 0.2124, 0.0653], ["S", 0.4039, 0.8774, 0.0049], ["S", 0.4046, 0.8784, 0.1265], ["Mo", 0.9032, 0.5446, 0.0655], ["S", 0.5698, 0.2118, 0.0047], ["S", 0.5702, 0.2112, 0.1267], ["Mo", 0.0708, 0.8797, 0.0655], ["S", 0.7369, 0.5452, 0.0048], ["S", 0.7373, 0.5455, 0.1269], ["Mo", 0.0708, 0.3787, 0.0654], ["S", 0.737, 0.0452, 0.0043], ["S", 0.7387, 0.0463, 0.1256], ["O", 0.042, 0.7734, 0.3335], ["Ti", 0.5653, 0.6229, 0.7441], ["Y", 0.6988, 0.0968, 0.6981], ["O", 0.2448, 0.6461, 0.599], ["O", 0.1983, 0.4361, 0.3292], ["O", 0.974, 0.766, 0.474], ["O", 0.6775, 0.706, 0.5304], ["O", 0.5909, 0.2739, 0.5501], ["O", 0.5543, 0.1493, 0.2757], ["O", 0.408, 0.6664, 0.4959], ["O", 0.3202, 0.9398, 0.3235], ["Ti", 0.5863, 0.4821, 0.3978], ["O", 0.323, 0.1866, 0.7488], ["Y", 0.2119, 0.9256, 0.5002], ["O", 0.7808, 0.2496, 0.4235], ["O", 0.1424, 0.2049, 0.66], ["O", 0.4741, 0.9412, 0.6783], ["Ti", 0.1057, 0.9183, 0.2823], ["Y", 0.4477, 0.3512, 0.5288], ["O", 0.2494, 0.8919, 0.4219], ["O", 0.6254, 0.4149, 0.4572], ["O", 0.7665, 0.7141, 0.7439], ["O", 0.8889, 0.4708, 0.3051], ["Ti", 0.2058, 0.1316, 0.8011], ["O", 0.5701, 0.1629, 0.7483], ["Y", 0.9856, 0.8787, 0.4005], ["O", 0.5318, 0.6161, 0.4069], ["O", 0.7761, 0.6898, 0.6242], ["Y", 0.7354, 0.9137, 0.3084], ["O", 0.1809, 0.6855, 0.5097], ["O", 0.3876, 0.3346, 0.3894], ["O", 0.092, 0.4397, 0.7906], ["Y", 0.0156, 0.4698, 0.7103], ["O", 0.3969, 0.8782, 0.8046], ["O", 0.5395, 0.4428, 0.7491], ["O", 0.0481, 0.1196, 0.7754], ["O", 0.1184, 0.8729, 0.5818], ["O", 0.2069, 0.6962, 0.8675], ["O", 0.8038, 0.9731, 0.6953], ["Ti", 0.9967, 0.1126, 0.7061], ["O", 0.3114, 0.6919, 0.389], ["Y", 0.1066, 0.5918, 0.3345], ["O", 0.5963, 0.7176, 0.6761], ["O", 0.5183, 0.1232, 0.3844], ["Y", 0.625, 0.8045, 0.4594], ["O", 0.8559, 0.1494, 0.3356], ["O", 0.8191, 0.0604, 0.4855], ["O", 0.6393, 0.6865, 0.3011], ["O", 0.5156, 0.6854, 0.798], ["Ti", 0.5981, 0.6708, 0.5967], ["O", 0.2575, 0.3347, 0.4858], ["O", 0.2868, 0.0361, 0.6619], ["O", 0.6154, 0.4025, 0.3361], ["Ti", 0.8545, 0.1263, 0.4175], ["Ti", 0.2966, 0.8926, 0.853], ["O", 0.0567, 0.4005, 0.5252], ["O", 0.0072, 0.9352, 0.6826], ["O", 0.5931, 0.926, 0.2389], ["Ti", 0.3623, 0.7575, 0.5428], ["O", 0.5203, 0.8752, 0.3331], ["O", 0.2041, 0.9593, 0.8131], ["Ti", 0.412, 0.8872, 0.2758], ["O", 0.0445, 0.2262, 0.4186], ["Y", 0.3609, 0.3452, 0.6763], ["Ti", 0.3967, 0.8975, 0.391], ["O", 0.2681, 0.2505, 0.8576], ["Y", 0.875, 0.5408, 0.455], ["Y", 0.09, 0.2067, 0.3289], ["O", 0.4043, 0.0248, 0.9015], ["Y", 0.207, 0.5182, 0.4523], ["O", 0.3701, 0.1597, 0.4732], ["O", 0.2117, 0.1134, 0.2769], ["O", 0.5439, 0.3117, 0.66], ["O", 0.2495, 0.8972, 0.2311], ["O", 0.7928, 0.6295, 0.3918], ["O", 0.98, 0.0083, 0.5796], ["O", 0.7988, 0.429, 0.7088], ["Ti", 0.1436, 0.0297, 0.6183], ["O", 0.515, 0.7805, 0.59], ["Y", 0.3865, 0.7174, 0.6659], ["O", 0.1735, 0.0896, 0.3761], ["Y", 0.5777, 0.1558, 0.4677], ["Y", 0.4203, 0.6233, 0.3312], ["Y", 0.7574, 0.4016, 0.6116], ["O", 0.4104, 0.9489, 0.5398], ["O", 0.8963, 0.5497, 0.5456], ["Ti", 0.2457, 0.1974, 0.4379], ["O", 0.3051, 0.7008, 0.2755], ["Y", 0.7331, 0.2675, 0.3373], ["O", 0.4658, 0.4871, 0.6005], ["Y", 0.3977, 0.1786, 0.3319], ["Ti", 0.0645, 0.5423, 0.5627], ["O", 0.2935, 0.171, 0.5789], ["Y", 0.9044, 0.7838, 0.5518], ["Y", 0.0284, 0.1717, 0.5214], ["O", 0.3615, 0.53, 0.7165], ["O", 0.9539, 0.9449, 0.3068], ["O", 0.2173, 0.6859, 0.7246], ["O", 0.6942, 0.1858, 0.6279], ["Y", 0.298, 0.6305, 0.7926], ["Y", 0.4674, 0.0946, 0.6079], ["O", 0.9814, 0.4654, 0.6269], ["O", 0.5306, 0.9369, 0.4444], ["O", 0.0934, 0.041, 0.4743], ["Ti", 0.6159, 0.3374, 0.7258], ["O", 0.9559, 0.7734, 0.236], ["Y", 0.8054, 0.6198, 0.3055], ["O", 0.0321, 0.5225, 0.4133], ["O", 0.9343, 0.2409, 0.7101], ["O", 0.7971, 0.9269, 0.3976], ["Ti", 0.8153, 0.8094, 0.6849], ["Y", 0.3427, 0.9804, 0.7333], ["H", 0.9918, 0.7359, 0.2101], ["H", 0.5716, 0.1846, 0.2404], ["H", 0.6272, 0.983, 0.2079], ["H", 0.2108, 0.8241, 0.205], ["H", 0.0623, 0.3426, 0.7977], ["H", 0.3641, 0.299, 0.8696], ["H", 0.1258, 0.6355, 0.8881], ["H", 0.5047, 0.0689, 0.904]]}, "definitions": "The barrier for holes is the channel's valence edge less the insulator's, and that for electrons is the insulator's conduction edge less the channel's. By our own rule, the glass's valence edge passes over one filled level for every 20 anions, which in oxides usually puts it 0.2 to 0.7 eV under the highest, and with nitrogen can put it further. Its conduction edge passes over up to as many empty levels that are spread over fewer than ten atoms.", "run_times": ["r²SCAN and HSE06 on the channel in our DFT code, 2 runs (3 to 12 atoms): 8 to 30 s each on 16 vCPUs (AMD EPYC, Intel Xeon).", "melt, quench and vibrations of the glass with PET-MAD, 6 runs (100 atoms): 2,021 to 2,573 s each on 4 vCPUs (AMD EPYC).", "r²SCAN relaxation of the glass in our DFT code, 6 runs (100 atoms): 117 to 569 s each on 16 vCPUs (AMD EPYC, Intel Xeon).", "levels of the glass in our DFT code, once with HSE06 and twice with dielectric-dependent PBE0, 6 runs (100 atoms): 233 to 410 s each on 16 vCPUs (AMD EPYC, Intel Xeon).", "melt and quench of the film with PET-MAD, 16 runs (120 atoms): 960 to 2,424 s each on 4 vCPUs (AMD EPYC, Intel Xeon).", "relaxation of the sheet on the film with PET-MAD and D3, 16 runs (156 atoms): 257 to 1,316 s each on 4 vCPUs (AMD EPYC, Intel Xeon).", "r²SCAN+rVV10 relaxation of the stack in our DFT code, 15 runs (156 atoms): 80 to 132 s each on 16 vCPUs (AMD EPYC, Intel Xeon).", "r²SCAN+rVV10 relaxation of the stack in our DFT code, with no result as it stopped with an error, 2 runs: 105 to 126 s each on 16 vCPUs (AMD EPYC)."]}